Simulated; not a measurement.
{"formula": "YIr", "space_group": "Pm-3m", "property": "relaxed structure and ground state", "method": {"name": "r²SCAN0", "program": "dft", "in_general": "The crystal is relaxed with density functional theory in a plane-wave PAW code, using r²SCAN0, a hybrid of r²SCAN with a quarter of exact exchange, with spin. DFT starts from a learned potential's guess (PET-MAD or PET-OMat) where that lies near the starting structure, and from the starting structure too where the guess goes far. A few collinear magnetic orders are tried wherever a moment survives, and the relaxation keeps the starting symmetry unless such an order lowers it. All this is at 0 K, for perfectly ordered crystals, without zero-point energy, spin–orbit coupling, a Hubbard U or long-range dispersion forces. Here r²SCAN relaxes each crystal first and searches its magnetic orders. r²SCAN0 then relaxes it again on a coarser k-mesh, and its energy is corrected to the usual mesh by the change that r²SCAN shows between the two. In HSE06, where we tested it, that leaves an error of about 2 meV per atom in an insulator, and up to 20 in a metal. Where both functionals give a crystal no moments and a gap of over 0.15 eV, and r²SCAN shows that the coarser mesh displaces its structure, that is corrected in the same way.", "caveats": ["In a magnetic alloy or element, r²SCAN0 has several states of the d orbitals, and one of lower symmetry may lie below this one. In our tests in HSE06 one did in four of eight such metals, by 0.04 to 0.21 eV per atom. Opposed spins can themselves lower the symmetry and reach such a state, so the difference between the two orders may be off by as much."]}, "notes": ["In a magnetic alloy or element, r²SCAN0 has several states of the d orbitals, and one of lower symmetry may lie below this one. In our tests in HSE06 one did in four of eight such metals, by 0.04 to 0.21 eV per atom. Opposed spins can themselves lower the symmetry and reach such a state, so the difference between the two orders may be off by as much.", "r²SCAN0 began from r²SCAN's result, and ran on a coarser k-mesh. Its energy is corrected to the usual mesh by the change that r²SCAN shows between the two, which in a metal leaves it uncertain by 5 to 20 meV per atom."], "values": {"volume_Å3_per_atom": 19.81, "density_g_per_cm3": 11.78, "formation_energy_eV_per_atom": -1.002, "band_gap_eV": 0.0, "magnetic_order": "antiferromagnetic", "net_spin_moment_μB_per_formula_unit": 0.0, "largest_atomic_spin_moment_μB": 0.49}, "structure": {"cell": {"a": 3.409}, "sites": [["Y", "1a", 0, 0, 0], ["Ir", "1b", 0.5, 0.5, 0.5]], "relaxed_in": "r²SCAN0", "starting_structure": "a measured one from the Crystallography Open Database", "before_relaxation": {"space_group": "Pm-3m", "cell": {"a": 3.4}, "sites": [["Y", "1a", 0, 0, 0], ["Ir", "1b", 0.5, 0.5, 0.5]]}}, "measured": ["Measured at an unlisted temperature: a = 3.400 Å (Zeitschrift für Metallkunde 80, 192, 1989; COD 1523282). The relaxed volume is 0.8% larger."], "notes_on_the_results": {"notes": ["Relaxed YIr: space group Pm-3m, 2 atoms in the primitive cell, 19.81 Å³ per atom, 11.78 g/cm³", "Neighbours: Y has 8 Ir at 2.95 Å and 6 Y at 3.41 Å. Ir has 8 Y at 2.95 Å and 6 Ir at 3.41 Å.", "Formation energy: −1.002 eV per atom, from hcp Y (space group P6_3/mmc, antiferromagnetic in the lowest state that our search found in r²SCAN0, unlike the real metal) and fcc Ir (space group Fm-3m).", "Magnetism: antiferromagnetic, with no net moment. Spins are opposed in 1/3 of the Ir–Ir pairs at 3.41 Å and in 2/3 at 4.82 Å. The spins form alternating (100) layers, 3.4 Å apart. The moments within atomic spheres, whose radii are about 0.4 of each atom's shortest bond and so grow with it, are Ir ±0.49 μB. r²SCAN searched the magnetic orders from six collinear starts, and its best with opposed spins was then relaxed in r²SCAN0, as were parallel spins. In r²SCAN0 it lies 22 meV per Ir below them, give or take 40 on these k-meshes, which is too little to rank them. In r²SCAN itself, the best order with opposed spins lies 3.1 meV per Ir below parallel spins.", "This order strains the crystal by up to 1.9%, which is averaged out in the structure above.", "r²SCAN had relaxed the crystal to 19.95 Å³ per atom.", "Band gap (r²SCAN0): none, so it is a metal."]}, "run_times": {"this_calculation": ["r²SCAN single point, 16 runs: from 4 s (2 atoms, 1,372 k-points, light settings) to 36 s (4 atoms, 2,700 k-points, spin-polarised) on 4 vCPUs (Intel Xeon), summing to 3.4 min.", "r²SCAN relaxation, 5 runs (spin-polarised): from 10 s (2 atoms, 2,916 k-points, 4 steps) to 30 s (4 atoms, 486 k-points, 8 steps) on 4 vCPUs (Intel Xeon), summing to 88 s.", "r²SCAN relaxation (4 atoms, 2,744 k-points, spin-polarised, 5 steps): 16 s on 16 vCPUs (AMD EPYC).", "r²SCAN single point, 2 runs (spin-polarised, light settings): 9 s (4 atoms, 686 k-points) and 25 s (8 atoms, 432 k-points) on 4 vCPUs (Intel Xeon).", "r²SCAN0 single point, 2 runs (spin-polarised): 2.6 min (2 atoms, 1,024 k-points) and 2.9 min (4 atoms, 512 k-points) on 16 vCPUs.", "r²SCAN0 relaxation, 2 runs (spin-polarised): 2.5 min (2 atoms, 1,024 k-points, 4 steps) and 16 min (4 atoms, 512 k-points, 5 steps) on 16 vCPUs (AMD EPYC).", "Together these used 6.9 vCPU-hours."]}}